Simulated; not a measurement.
{"formula": "CaLaIr4Ga4", "space_group": "P4/mmm", "property": "plasma frequency and Fermi velocity", "method": {"name": "r²SCAN", "program": "The DFT code and BoltzTraP2 26.3.1", "known_error": "In our tests on 28 metals, its plasma frequencies missed the measured ones by 13% in the median and were mostly too high, most of all in the magnets Fe and FeSn, at 1.7 and 2.6 times the measured."}, "notes": ["BoltzTraP2 interpolated the bands from 680 irreducible k-points. The sums over the Fermi surface are at 300 K, without spin–orbit coupling. The plasma frequency is Drude's, unscreened. All electrons are taken to have one mean free path λ, which isn't calculated. Correlations that make electrons heavier are left out."], "structure": {"cell": {"a": 4.294, "c": 10.032}, "sites": [["Ca", "1a", 0, 0, 0], ["La", "1d", 0.5, 0.5, 0.5], ["Ir", "4i", 0, 0.5, 0.2488], ["Ga", "2g", 0, 0, 0.369], ["Ga", "2h", 0.5, 0.5, 0.1278]], "relaxed_in": "r²SCAN", "starting_structure": "a calculated one, made by putting other elements into a structure from the Materials Project or the Crystallography Open Database and relaxing it with the learned potential PET-OMat"}, "values": {"plasma_frequency_eV": 3.65, "rms_fermi_velocity_1e5_m_per_s": 4.22, "resistivity_times_mean_free_path_1e-16_ohm_m2": 16.8, "lowest_plasma_frequency_eV": 3.08, "highest_plasma_frequency_eV": 4.59, "resistivity_times_mean_free_path_along_best_axis_1e-16_ohm_m2": 10.4, "resistivity_times_mean_free_path_along_worst_axis_1e-16_ohm_m2": 24.2}, "ground_state": {"method": "r²SCAN", "program": "dft", "energy_above_hull_meV_per_atom": 8, "magnetic_order": "none"}, "notes_on_the_results": {"notes": ["The plasma frequency is 3.08 eV in the ab plane and 4.59 along c, with a root mean square of 3.65. On their own k-mesh, these sums have 0.53 states per eV and atom at the Fermi level.", "The resistivity times λ is 24.2 × 10⁻¹⁶ Ω m² in the ab plane and 10.4 along c, with a harmonic mean of 16.8."]}, "run_times": {"this_property": ["r²SCAN single point with band energies (10 atoms, 256 k-points, bands at 50 k-points): 18 s on 4 vCPUs (AMD EPYC).", "r²SCAN single point with band energies, 6 runs (10 atoms, 256 k-points): from 9 s (bands at 126 k-points) to 19 s (bands at 680 k-points) on 16 vCPUs (AMD EPYC), summing to 89 s.", "BoltzTraP2, band interpolation and Boltzmann transport, 4 runs (10 atoms, 8 bands): from 4 s (126 irreducible k-points) to 7 s (680 irreducible k-points) on 4 vCPUs (Intel Xeon), summing to 21 s.", "Together these used 26 vCPU-minutes."]}}